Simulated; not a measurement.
{"material": "amorphous ZrSiO₄", "defect": "interstitial O", "method": "These results are calculated by density functional theory, in the hybrid HSE06 unless a key names another functional. The film is modelled by 6 periodic cells, with no surface, which were chosen from 8 for a low energy, a wide gap and few dangling bonds. First the learned potential PET-MAD-S 1.6 quenched them from the melt at about 70 K/ps, with springs to keep hot anions from pairing. r²SCAN then aged each by keeping whichever of over 100 local disturbances lowered it, and r²SCAN+rVV10 relaxed it to zero stress. Plain r²SCAN then relaxed its atoms once more. Each site is a random hollow of a cell. The film only relaxes about the defect, and isn't melted or annealed with it. The search can move the defect by a bond or more, and to another place at each charge. Our plane-wave PAW DFT code relaxed each charge at fixed volume and spin, first in r²SCAN (500 eV) from distorted starts and from the neighbouring charges' structures, and then in HSE06 (450 eV) from the best of those, at Γ. Spin–orbit coupling and zero-point motion are left out. Charged cells have Kumagai and Oba's correction, and vertical levels that of Gake et al., both in our own code, with the film's dielectric constants from perturbation theory in r²SCAN, at Γ in one to three of its cells.", "known_error": "In our tests, mostly on vacancies, H and main-group guests in oxides and nitrides, a site's thermodynamic level in HSE06 moved by 0.05 eV in VASP at the same structures (root mean square), by 0.2 in a cell four times as large, and by 0.2 with 60% more starts, which moved a mean of six sites by 0.1. Most hardly moved, and a few by 1 eV or more. Those starts moved HSE06's vertical levels by 0.4 eV, and formation energies in both HSE06 and r²SCAN by 0.2, apart from two sites in Si₃N₄. Where we compared them, HSE06's gaps of such cells lay from about 1.5 eV under measured ones (SiO₂ and AlN) to about 1 over (Nb₂O₅), so whether a level near an edge is in a real film's gap isn't settled.", "check_against_measurements": "In HSE06, eleven vertical levels in amorphous oxides were 0.9 eV from measured absorption, photoemission and detrapping energies (root mean square), which misses our bar of 0.6, though an absorption also has the attraction that these leave out. The error in a change was 1.2 eV, against 2.1 for predicting none. HSE06's thermodynamic levels in two silicate glasses failed against redox potentials in melts: under 80% of pairs were in order, and changes were worse than predicting none. A melt compensates each charge and these cells don't, and the errors follow the defect's charge, by about 1 eV for each unit.", "definitions": "A level is the Fermi level at which two relaxed charges are equal in energy, whatever barrier lies between them. A vertical level keeps the atoms of its first charge, and has no attraction between electron and hole. Each method's edges are its own highest filled and lowest empty levels of the same cell with nothing added. They can be tail states, and they and the film's own traps can lie on the miscoordinated atoms that a fast quench leaves. U is the level at which a charge gains an electron less that at which it loses one. It is given only at sites where every carrier is on or beside the defect, so its mean needn't be the difference of the mean levels. A carrier counts as spread if under about half of it lies in a sphere of 15 atoms' volume. So small a cell can't hold a shallow, hydrogen-like state. A state with no unpaired electron is spin-restricted. Each method has its own state of each charge, which is the lowest that it found, except that one with a spread carrier has to be 0.7 eV lower to count, and one with a carrier trapped elsewhere 0.5 eV. Charges that weren't tried can be lower, as the film itself can trap further carriers. A bond is any contact within 0.45 Å of the covalent radii's sum that no third atom bridges at over 80°. Formation energies have the Fermi level at the method's own valence edge, and exchange atoms with O₂ molecules. They leave out what the glass itself gained, where undoing the defect shows a gain. An atom's spin or share is that in its Voronoi cell.", "charges_tried": ["+1", "0", "−1", "−2"], "site": "1 of 6", "place_angstrom": [0.12, 3.05, 6.98], "the_host_cells_atoms_by_number_of_bonds_in_r2scan": {"O": {"2": 33, "3": 36, "4": 3}, "Si": {"4": 18}, "Zr": {"5": 2, "6": 8, "7": 8}}, "structure_before_relaxing_made_from_the_r2scan_host": {"lattice_angstrom": [[11.084, 0.265, -0.068], [0.266, 10.973, -0.042], [-0.077, -0.032, 11.637]], "positions_angstrom": {"O1": [9.82, 7.13, 3.69], "O2": [6.81, 10.39, -0.11], "O3": [0.65, 6.3, 7.88], "O4": [3.04, 5.74, 3.39], "O5": [5.1, 5.88, 1.93], "O6": [3.77, 9.4, 2.96], "O7": [9.84, 10.8, 1.28], "O8": [6.15, 8.23, 4.03], "O9": [10.54, 1.87, 10.4], "O10": [9.14, 4.56, 3.2], "O11": [3.61, 0.54, 6.44], "O12": [2.41, 5.33, 5.92], "O13": [9.44, 2.36, 5.81], "O14": [3.63, 9.75, 8.67], "O15": [0.62, 1.64, 1.38], "O16": [1.26, 1.11, 7.42], "O17": [5.19, 9.36, 6.3], "O18": [3.4, 1.99, 8.78], "O19": [8.19, 1.02, 10.53], "O20": [6.31, 7.93, 1.06], "O21": [9.7, 0.48, 8.25], "O22": [0.41, 2.14, 4.1], "O23": [9.75, 4.09, 0.67], "O24": [5.47, 8.5, 10.26], "O25": [9.22, 1.44, 3.34], "O26": [6.6, 11.03, 8.93], "O27": [5.15, 2.72, 3.49], "O28": [2.81, 7.47, 1.52], "O29": [5.91, 5.91, 10.99], "O30": [4.7, 3.52, 0.77], "O31": [2.58, 11.62, 3.25], "O32": [2.23, 10.15, 1.15], "O33": [3.21, 5.61, 11.14], "O34": [-0.2, 10.83, 5.17], "O35": [10.44, 7.26, 10.0], "O36": [5.66, 1.77, 10.92], "O37": [8.77, 8.61, 8.5], "O38": [7.02, 0.33, 2.56], "O39": [8.23, 7.01, 6.43], "O40": [6.8, 1.05, 5.56], "O41": [7.72, 5.67, 1.35], "O42": [0.64, 8.27, 0.5], "O43": [2.64, 7.86, 10.18], "O44": [11.5, 5.07, 9.98], "O45": [0.98, 8.96, 3.02], "O46": [5.12, 11.03, 4.19], "O47": [3.79, 7.74, 5.06], "O48": [10.28, 8.83, 6.35], "O49": [7.5, 3.05, 1.66], "O50": [4.28, 0.6, 1.42], "O51": [0.59, 4.91, 3.74], "O52": [8.47, 2.7, 8.61], "O53": [1.67, 10.47, 10.31], "O54": [1.19, 5.09, 0.95], "O55": [7.66, 9.38, 6.22], "O56": [7.71, 4.5, 6.45], "O57": [4.53, 4.56, 9.02], "O58": [5.95, 7.52, 7.99], "O59": [5.62, 3.04, 6.74], "O60": [8.12, 8.2, 10.94], "O61": [3.11, 2.89, 6.31], "O62": [2.38, 3.17, 2.58], "O63": [5.27, 5.6, 5.72], "O64": [3.52, 6.6, 7.83], "O65": [8.94, 9.84, 3.62], "O66": [9.41, 5.48, 8.22], "O67": [10.05, 5.34, 5.6], "O68": [1.21, 8.91, 8.28], "O69": [1.12, 7.1, 4.92], "O70": [1.86, 9.39, 5.95], "O71": [2.33, 3.05, 11.3], "O72": [10.15, 9.88, 10.37], "Si73": [9.38, 8.56, 10.0], "Si74": [1.81, 5.68, 4.46], "Si75": [3.42, 10.78, 2.12], "Si76": [9.24, 1.53, 9.41], "Si77": [8.89, 5.51, 6.68], "Si78": [2.78, 1.64, 7.34], "Si79": [8.79, 8.51, 6.91], "Si80": [10.12, 5.56, 3.99], "Si81": [6.32, 6.26, 0.89], "Si82": [6.64, 0.58, 10.47], "Si83": [10.74, 6.03, 8.91], "Si84": [1.71, 8.65, 1.64], "Si85": [10.19, 1.62, 4.61], "Si86": [8.52, 4.29, 1.71], "Si87": [2.29, 9.29, 9.44], "Si88": [1.38, 1.95, 2.82], "Si89": [8.92, 11.12, 2.53], "Si90": [6.65, 8.75, 11.36], "Zr91": [0.4, 3.31, -0.05], "Zr92": [5.95, 7.39, 5.97], "Zr93": [6.93, 10.21, 4.43], "Zr94": [1.34, 6.52, 11.27], "Zr95": [3.6, 9.84, 5.12], "Zr96": [5.77, 2.05, 1.76], "Zr97": [4.45, 6.58, 9.76], "Zr98": [10.69, 8.82, 4.27], "Zr99": [4.88, 1.88, 5.24], "Zr100": [4.35, 7.42, 3.09], "Zr101": [1.96, 7.36, 6.81], "Zr102": [3.2, 4.63, 1.51], "Zr103": [4.08, 3.05, 10.37], "Zr104": [0.37, 10.51, 7.14], "Zr105": [11.0, 0.06, 11.61], "Zr106": [4.13, 4.61, 6.97], "Zr107": [7.69, 2.56, 6.78], "Zr108": [5.52, 9.49, 8.31], "O109": [0.12, 3.05, 6.98]}}, "gap_in_hse06_ev": 5.65, "gap_in_r2scan_ev": 4.43, "levels": [{"charges": "+1/0", "above_valence_edge_in_hse06_ev": 1.27, "below_conduction_edge_in_hse06_ev": 4.38, "above_valence_edge_in_r2scan_ev": 0.57}, {"charges": "0/−1", "above_valence_edge_in_hse06_ev": 2.82, "below_conduction_edge_in_hse06_ev": 2.84, "above_valence_edge_in_r2scan_ev": 1.68}, {"charges": "−1/−2", "above_valence_edge_in_hse06_ev": 2.02, "below_conduction_edge_in_hse06_ev": 3.63, "above_valence_edge_in_r2scan_ev": 1.21}, {"charges": "0/−2", "above_valence_edge_in_hse06_ev": 2.42, "below_conduction_edge_in_hse06_ev": 3.23, "above_valence_edge_in_r2scan_ev": 1.44}], "vertical_levels": [{"from_charge": "+1", "to_charge": "0", "above_valence_edge_in_hse06_ev": 3.72, "below_conduction_edge_in_hse06_ev": 1.93}, {"from_charge": "−1", "to_charge": "0", "above_valence_edge_in_hse06_ev": 0.06, "below_conduction_edge_in_hse06_ev": 5.59}, {"from_charge": "−1", "to_charge": "−2", "above_valence_edge_in_hse06_ev": 4.42, "below_conduction_edge_in_hse06_ev": 1.23}, {"from_charge": "−2", "to_charge": "−1", "above_valence_edge_in_hse06_ev": 0.54, "below_conduction_edge_in_hse06_ev": 5.11}], "u_by_charge_in_hse06_ev": {"0": 1.55, "−1": -0.79}, "states_in_hse06": [{"charge": "+1", "unpaired_electrons": 1, "carriers": "on or beside the defect", "lowest_of_the_charges_tried_at_fermi_levels": "below 1.27 eV", "formation_energy_in_hse06_ev": -0.5, "formation_energy_in_r2scan_ev": 0.06, "correction_included_in_hse06_ev": 0.18, "bonds_of_the_added_O": "O at 1.31, Zr at 2.23 Å", "O_atoms_that_moved_over_1.2_angstrom_and_may_have_moved_the_defect": 1, "new_bonds_between_anions": ["O61–O109 at 1.31 Å"], "atoms_with_most_spin": [{"atom": "O109", "spin": 0.6}, {"atom": "O61", "spin": 0.36, "from_the_added_atom_angstrom": 1.3, "bonds": "O at 1.31, Zr at 2.23, Zr at 2.26 Å"}], "unpaired_electrons_tried_in_either_method": [1, 3], "starts": {"HSE06": 1, "r²SCAN": 23}, "largest_force_ev_per_angstrom": 0.009, "relaxed_positions_of_atoms_that_moved_over_0.15_angstrom": {"O8": [6.09, 8.22, 4.19], "O14": [3.66, 10.17, 8.76], "O16": [1.39, 0.66, 7.83], "O17": [4.7, 9.11, 6.64], "O18": [3.58, 1.84, 8.94], "O27": [5.22, 2.57, 3.5], "O37": [8.61, 8.65, 8.57], "O42": [0.73, 8.2, 0.38], "O43": [2.85, 7.88, 10.01], "O45": [0.94, 8.81, 2.95], "O46": [5.16, 10.85, 4.36], "O48": [10.03, 8.92, 6.38], "O55": [7.3, 9.37, 6.47], "O58": [6.02, 7.41, 8.1], "O61": [3.16, 2.99, 5.53], "O63": [5.24, 5.49, 5.61], "O64": [3.72, 6.57, 7.61], "O68": [1.38, 8.89, 8.2], "O70": [1.7, 9.31, 5.82], "Si78": [2.98, 0.69, 8.02], "Si79": [8.59, 8.51, 6.97], "Zr92": [5.64, 7.31, 6.06], "Zr94": [1.42, 6.49, 11.14], "Zr97": [4.57, 6.53, 9.66], "Zr99": [4.99, 1.75, 5.23], "Zr108": [5.74, 9.4, 8.32], "O109": [2.52, 2.97, 6.67]}}, {"charge": "0", "unpaired_electrons": 0, "carriers": "on or beside the defect", "lowest_of_the_charges_tried_at_fermi_levels": "above 1.27 eV and below 2.42 eV", "formation_energy_in_hse06_ev": 0.77, "formation_energy_in_r2scan_ev": 0.63, "bonds_of_the_added_O": "O at 1.44, Si at 1.71, Zr at 2.20 Å", "O_atoms_that_moved_over_1.2_angstrom_and_may_have_moved_the_defect": 1, "new_bonds_between_anions": ["O61–O109 at 1.44 Å"], "other_minima": [{"uncorrected_energy_over_this_in_hse06_ev": 0.41, "unpaired_electrons": 0}], "unpaired_electrons_tried_in_either_method": [0, 2], "starts": {"HSE06": 3, "r²SCAN": 28}, "largest_force_ev_per_angstrom": 0.029, "relaxed_positions_of_atoms_that_moved_over_0.15_angstrom": {"O11": [3.54, 0.72, 6.35], "O16": [1.28, 0.92, 7.66], "O18": [3.55, 1.73, 8.92], "O58": [6.07, 7.62, 7.96], "O61": [3.24, 3.17, 5.56], "Si78": [2.77, 1.48, 7.56], "O109": [2.68, 3.05, 6.87]}}, {"charge": "−1", "unpaired_electrons": 1, "carriers": "on or beside the defect", "formation_energy_in_hse06_ev": 3.59, "formation_energy_in_r2scan_ev": 2.31, "correction_included_in_hse06_ev": 0.1, "bonds_of_the_added_O": "Si at 1.61, Zr at 2.05 Å", "O_atoms_that_moved_over_1.2_angstrom_and_may_have_moved_the_defect": 2, "atoms_with_most_spin": [{"atom": "O61", "spin": 0.79, "from_the_added_atom_angstrom": 2.3, "bonds": "Zr at 2.07, Zr at 2.17 Å"}, {"atom": "O109", "spin": 0.18}], "unpaired_electrons_tried_in_either_method": [1], "starts": {"HSE06": 2, "r²SCAN": 21}, "largest_force_ev_per_angstrom": 0.018, "relaxed_positions_of_atoms_that_moved_over_0.15_angstrom": {"O11": [3.47, 0.84, 6.31], "O14": [3.53, 9.63, 8.63], "O16": [1.32, 0.88, 7.72], "O17": [5.12, 9.5, 6.38], "O18": [3.68, 1.5, 8.96], "O27": [5.34, 2.73, 3.38], "O61": [3.5, 3.41, 5.19], "O71": [2.29, 2.97, 11.05], "Si78": [2.77, 1.58, 7.62], "O109": [2.65, 3.15, 7.3]}}, {"charge": "−2", "unpaired_electrons": 0, "lowest_of_the_charges_tried_at_fermi_levels": "above 2.42 eV", "formation_energy_in_hse06_ev": 5.61, "formation_energy_in_r2scan_ev": 3.52, "correction_included_in_hse06_ev": 0.42, "bonds_of_the_added_O": "Si at 1.62, Zr at 2.21, Zr at 2.25 Å", "O_atoms_that_moved_over_1.2_angstrom_and_may_have_moved_the_defect": 2, "unpaired_electrons_tried_in_either_method": [0], "starts": {"HSE06": 2, "r²SCAN": 12}, "largest_force_ev_per_angstrom": 0.03, "relaxed_positions_of_atoms_that_moved_over_0.15_angstrom": {"O10": [9.21, 4.54, 3.06], "O11": [3.38, 0.85, 6.29], "O12": [2.31, 5.41, 6.03], "O14": [3.26, 9.22, 8.39], "O16": [1.31, 0.82, 7.78], "O17": [5.1, 9.62, 6.45], "O18": [3.84, 0.8, 8.94], "O23": [9.77, 4.11, 0.52], "O24": [5.24, 8.65, 10.4], "O26": [6.73, 10.87, 8.97], "O27": [5.36, 2.72, 3.31], "O29": [5.9, 6.07, 11.03], "O30": [4.57, 3.44, 0.61], "O43": [2.39, 7.69, 10.14], "O47": [3.78, 7.82, 5.23], "O48": [10.16, 8.85, 6.24], "O49": [7.53, 3.06, 1.48], "O53": [1.64, 10.31, 10.35], "O54": [1.28, 4.91, 0.93], "O55": [7.56, 9.29, 6.13], "O57": [4.62, 4.52, 9.18], "O58": [5.78, 7.76, 8.12], "O59": [5.66, 2.9, 6.84], "O60": [7.97, 8.21, 10.8], "O61": [3.58, 3.4, 5.38], "O63": [5.35, 5.72, 5.97], "O64": [3.47, 6.43, 7.91], "O68": [0.84, 8.84, 8.3], "O71": [2.25, 2.79, 10.88], "Si78": [2.84, 1.34, 7.76], "Si87": [2.01, 9.1, 9.4], "Zr92": [5.83, 7.55, 6.14], "Zr95": [3.57, 9.98, 5.2], "Zr96": [5.8, 2.03, 1.59], "Zr99": [4.9, 2.03, 5.13], "Zr103": [4.02, 2.78, 10.07], "Zr108": [5.2, 9.69, 8.48], "O109": [2.98, 2.92, 8.08]}}]}